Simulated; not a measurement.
{"material": "amorphous Si₃₅N₃₃H₂₁C₁₁ at 2.278 g/cm³", "nominal_atomic_percent": {"C": 11.0, "H": 21.0, "N": 33.0, "Si": 35.0}, "how_its_cells_were_made": "Learned potentials (NEPs) cooled 6 melts of about 118 atoms (starting temperature 3700 to 4000 K) at 8 to 8.8 K/ps, at the stated density. Of several coolings of each, the amorphous one of lowest energy was annealed by the learned potential PET-MAD. The amorphous ones were 2 from NEP89 and 4 from the NEP fitted to PBEsol. VASP, in r²SCAN+rVV10 without spin, then relaxed each glass's atoms at 0 K. Springs hindered gas molecules from forming while it was hot. The density is an input. So fast a quench leaves far more dangling bonds than a real film has, and the composition may really crystallise or unmix.", "cell": "Number 1 of 6. One cell's values scatter about the glass's.", "atoms_in_the_cell": {"C": 13, "H": 25, "N": 39, "Si": 41}, "structure": {"method": "A learned potential's quench, last relaxed in r²SCAN+rVV10 by our DFT code.", "cubic_cell_side_angstrom": 11.106, "positions_angstrom": {"C": [[8.19, 0.87, 1.65], [10.86, 5.45, 4.73], [7.17, 4.41, 9.21], [4.27, 10.22, 6.77], [5.06, 7.41, 3.65], [2.73, 0.62, 0.98], [5.85, 6.72, 7.8], [0.84, 3.02, 1.29], [1.68, 4.95, 9.05], [1.86, 2.46, 4.12], [7.17, 8.85, 1.28], [6.73, 5.92, 0.94], [0.61, 7.75, 10.26]], "H": [[7.74, 8.85, 7.46], [5.28, 7.03, 6.92], [10.91, 0.67, 0.17], [7.53, 3.38, 9.15], [7.22, 5.78, 4.68], [6.63, 10.87, 8.03], [4.74, 0.09, 10.25], [1.01, 8.79, 7.31], [4.94, 1.48, 8.07], [9.7, 8.61, 0.46], [5.8, 6.04, 1.52], [0.83, 7.65, 0.22], [4.7, 9.22, 6.91], [1.67, 8.34, 4.33], [1.75, 0.19, 1.21], [9.39, 3.71, 10.63], [2.3, 1.54, 3.7], [3.11, 9.48, 4.32], [6.17, 2.33, 10.9], [10.89, 8.44, 10.1], [4.98, 7.67, 4.71], [8.42, 0.97, 7.13], [0.74, 4.09, 1.05], [5.7, 6.53, 3.62], [3.09, 6.26, 0.82]], "N": [[3.23, 7.11, 1.35], [6.21, 1.15, 5.83], [8.8, 11.1, 4.75], [2.5, 5.33, 6.17], [10.7, 3.98, 4.36], [4.2, 3.25, 5.11], [5.48, 0.79, 1.52], [9.41, 7.9, 5.07], [0.42, 2.4, 9.39], [7.86, 7.16, 9.7], [4.25, 0.57, 3.91], [3.88, 3.08, 2.05], [2.73, 5.23, 3.47], [0.43, 6.69, 7.59], [8.42, 3.82, 2.25], [10.15, 5.1, 9.61], [2.94, 9.32, 10.5], [7.89, 5.36, 4.04], [2.54, 0.47, 8.94], [4.59, 5.31, 10.29], [2.14, 0.23, 5.96], [10.41, 4.1, 7.12], [6.26, 2.73, 3.47], [3.08, 2.82, 10.25], [10.94, 1.63, 6.06], [9.16, 6.85, 2.37], [2.03, 7.43, 4.11], [9.3, 2.74, 10.93], [9.58, 9.66, 2.84], [5.21, 7.93, 10.52], [6.42, 3.05, 0.49], [4.37, 9.48, 1.83], [8.77, 6.31, 7.49], [8.49, 2.71, 5.18], [3.1, 7.21, 8.6], [1.52, 9.37, 7.98], [4.34, 4.2, 7.95], [10.65, 1.19, 3.35], [2.26, 2.68, 7.24]], "Si": [[0.07, 3.93, 8.67], [10.91, 2.12, 11.01], [4.69, 6.85, 9.25], [3.22, 3.61, 3.64], [0.34, 6.22, 9.37], [2.08, 6.08, 7.67], [7.93, 1.17, 5.75], [6.82, 7.57, 11.06], [5.53, 0.39, 7.26], [5.23, 1.92, 4.65], [3.51, 10.65, 5.11], [3.94, 8.46, 0.51], [2.56, 10.61, 7.5], [10.27, 5.86, 6.72], [8.96, 8.5, 1.72], [2.07, 8.44, 9.32], [3.44, 4.33, 9.47], [2.08, 2.1, 8.92], [10.64, 0.37, 4.95], [1.65, 5.87, 4.72], [4.08, 0.04, 2.16], [8.19, 2.56, 1.08], [1.56, 1.84, 5.89], [7.78, 3.55, 3.86], [0.34, 2.75, 3.17], [2.65, 2.49, 0.86], [9.64, 9.44, 4.56], [6.84, 10.81, 1.73], [8.56, 5.62, 9.11], [5.49, 2.46, 1.93], [3.28, 11.0, 10.41], [9.3, 0.27, 2.84], [7.53, 7.47, 7.96], [5.84, 8.91, 2.69], [3.42, 3.85, 6.57], [3.3, 6.87, 3.06], [9.52, 6.57, 4.06], [6.09, 4.75, 7.52], [8.04, 5.54, 2.18], [10.1, 3.12, 5.75], [6.18, 4.7, 10.74]]}}, "density": {"method": "It's an input.", "g_per_cm3": 2.28}, "pressure": {"method": "The static pressure at that density, in r²SCAN+rVV10 by our DFT code.", "known_error": "It was within 1.5 GPa of VASP's in 19 films. It depends on the quench, and isn't a prediction of a deposited film's stress.", "gpa": -2.3}, "thermal_conductivity": {"method": "Calculated by the harmonic theory of Allen and Feldman, in r²SCAN+rVV10 without spin, by our plane-wave PAW DFT code. That relaxed the cell's atoms again at its volume, to 0.003 eV/Å, and found its force constants by perturbation theory, at 500 eV and the k-point (¼, ¼, ¼). They were interpolated to 4×4×4 wavevectors, with the long-ranged forces of the Born charges. A mode's diffusivity sums its couplings to the others by the heat flux, and we gave that sum's delta function a Gaussian's standard deviation of 1.8 meV, which is four spacings of the lower half of the modes. The modes have Bose–Einstein statistics, and the structure is frozen at every temperature. Anharmonicity, the long free paths of sound waves, any electrons' heat and a film's interfaces are left out.", "known_error": "It failed its check, and can read far too low. For 17 films of silicon nitride, silicon and carbon at room temperature, it gave a median 0.7 of the measured value, and 0.4 to 1.0 for eight in ten. It told them apart no better than one constant does. Hydrogenated silicon came out at a third of the measured value, and a bulk diamond-like carbon at under a tenth. Three carbon films read 0.8 to 1.5 at room temperature, and 0.4 to 0.9 at 100 K.", "cautions": ["Some of these results are doubtful; see the notes after them."], "at_300_k_w_per_m_k": 0.882, "along_x_y_and_z_at_300_k_w_per_m_k": [0.915, 0.882, 0.85], "by_temperature_w_per_m_k": {"100 K": 0.356, "150 K": 0.545, "200 K": 0.69, "250 K": 0.799, "300 K": 0.882, "400 K": 0.997, "500 K": 1.07, "600 K": 1.11}, "notes_on_the_results": {"cautions": ["In this cell, halving or doubling the Gaussian changes the value at 100 K by 14%."]}}, "dielectric_response": {"method": "Perturbation theory in r²SCAN+rVV10 by our DFT code, on a shifted 2×2×2 mesh, with the ions' part from the harmonic modes at Γ. One soft mode can dominate that part in a cell.", "known_error": "These weren't checked against measurements, and defect levels in a quenched cell's gap can inflate them. In 16 cells the electronic constant was a median 7% above that of a method in VASP, and the static one 11%.", "electronic_dielectric_constant": 3.93, "static_dielectric_constant": 6.53, "mean_born_charges_e": {"C": -1.71, "H": -0.01, "N": -2.38, "Si": 2.81}}, "run_times": ["r²SCAN+rVV10 relaxation, perturbation theory with a field and Allen–Feldman sums in our DFT code (118 atoms): 803 s on 16 vCPUs (AMD EPYC)."]}